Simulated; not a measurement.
{"formula": "Rb2PdTe2", "space_group": "Immm", "property": "band gap", "method": {"name": "HSE06, without phonons or spin–orbit coupling, but for the values that name the coupling", "program": "dft", "known_error": "In our tests on nine compounds of Pd, Pt or Ir without moments, none an oxide, fluoride or chloride, HSE06 missed the measured gap by 0.3 eV on average, either way."}, "notes": ["HSE06's band edges were sought on its k-mesh, at points where the ground state's bands lie at or near their edges, and where its own levels pointed to a narrower gap. So a place that symmetry doesn't fix is usually taken from those bands, and is only rough.", "The change that spin–orbit coupling makes to the gap is from HSE06 made self-consistent with it.", "Coordinates of k are in the reciprocal axes of the conventional cell."], "values": {"band_gap_eV": 1.1, "gap_type": "indirect", "valence_top_at": "Γ", "conduction_bottom_at": "near k = (0.27, 0.51, 0)", "least_direct_gap_eV": 2.05, "least_direct_gap_at": "near k = (0.25, 0.5, 0)", "band_gap_with_spin_orbit_eV": 0.97, "least_direct_gap_with_spin_orbit_eV": 1.96}, "structure": {"cell": {"a": 4.028, "b": 8.082, "c": 10.614}, "sites": [["Rb", "4i", 0, 0, 0.3013], ["Pd", "2b", 0, 0.5, 0.5], ["Te", "4g", 0, 0.2155, 0]], "relaxed_in": "r²SCAN+rVV10", "starting_structure": "a calculated one from the Materials Project"}, "ground_state": {"method": "r²SCAN+rVV10", "program": "dft", "energy_above_hull_meV_per_atom": 0, "band_gap_eV": 0.81, "band_gap_with_spin_orbit_eV": 0.7, "magnetic_order": "none"}, "run_times": {"this_property": ["HSE06 single point with band energies, 2 runs (5 atoms): 8 s (24 k-points, bands at 2 k-points) and 23 s (128 k-points, bands at 4 k-points) on 16 vCPUs (AMD EPYC).", "HSE06 single point (5 atoms, 128 k-points): 48 s on 16 vCPUs (AMD EPYC).", "HSE06+SOC single point with band energies (5 atoms, 24 k-points, bands at 2 k-points): 35 s on 16 vCPUs (AMD EPYC).", "Together these used 30 vCPU-minutes."]}}